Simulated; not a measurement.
{"formula": "YIr4Sn6", "space_group": "I-42m", "property": "plasma frequency and Fermi velocity", "method": {"name": "r²SCAN", "program": "The DFT code and BoltzTraP2 26.3.1", "known_error": "In our tests on 28 metals, its plasma frequencies missed the measured ones by 13% in the median and were mostly too high, most of all in the magnets Fe and FeSn, at 1.7 and 2.6 times the measured."}, "notes": ["BoltzTraP2 interpolated the bands from 219 irreducible k-points. The sums over the Fermi surface are at 300 K, without spin–orbit coupling. The plasma frequency is Drude's, unscreened. All electrons are taken to have one mean free path λ, which isn't calculated. Correlations that make electrons heavier are left out."], "values": {"plasma_frequency_eV": 2.86, "rms_fermi_velocity_1e5_m_per_s": 4.62, "resistivity_times_mean_free_path_1e-16_ohm_m2": 30.3, "lowest_plasma_frequency_eV": 1.94, "highest_plasma_frequency_eV": 3.22, "resistivity_times_mean_free_path_along_best_axis_1e-16_ohm_m2": 24.7, "resistivity_times_mean_free_path_along_worst_axis_1e-16_ohm_m2": 55.0}, "structure": {"cell": {"a": 6.989, "c": 9.668}, "sites": [["Y", "2a", 0, 0, 0], ["Ir", "8i", 0.1892, 0.1892, 0.4231], ["Sn", "4c", 0, 0.5, 0], ["Sn", "8i", 0.1613, 0.1613, 0.7023]], "relaxed_in": "r²SCAN", "starting_structure": "a calculated one from the Alexandria database"}, "ground_state": {"method": "r²SCAN", "program": "dft", "energy_above_hull_meV_per_atom": 13, "magnetic_order": "none"}, "notes_on_the_results": {"notes": ["The plasma frequency is 3.22 eV in the ab plane and 1.94 along c, with a root mean square of 2.86. On their own k-mesh, these sums have 0.32 states per eV and atom at the Fermi level.", "The resistivity times λ is 24.7 × 10⁻¹⁶ Ω m² in the ab plane and 55.0 along c, with a harmonic mean of 30.3."]}, "run_times": {"this_property": ["r²SCAN single point with band energies (11 atoms, 192 k-points, bands at 40 k-points): 24 s on 4 vCPUs (AMD EPYC).", "r²SCAN single point with band energies, 4 runs (11 atoms, 192 k-points): from 13 s (bands at 102 k-points) to 36 s (bands at 320 k-points) on 16 vCPUs (AMD EPYC), summing to 1.7 min.", "BoltzTraP2, band interpolation and Boltzmann transport, 3 runs (11 atoms, 4 bands): from 3 s (102 irreducible k-points) to 5 s (219 irreducible k-points) on 4 vCPUs (AMD EPYC), summing to 12 s.", "Together these used 30 vCPU-minutes."]}}